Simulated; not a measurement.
{"formula": "Na6Ni3MnSb2O12", "space_group": "P2", "property": "band gap", "method": {"name": "HSE06, without phonons or spin–orbit coupling, but for the values that name the coupling", "program": "dft", "known_error": "In our tests on 44 magnetic insulators of 3d metals, HSE06 missed the measured gap, mostly an edge of absorption, by 0.7 eV on average, and was usually too wide."}, "notes": ["Whether the gap is direct is left open, since the calculated cell is nearly 2 copies of a smaller one, whose bands it folds together.", "Excitations within a partly filled d shell can absorb light far below this gap.", "That is with the moments along c, and is only an estimate, since a magnet's band edges may be other states in the two methods.", "The remaining notes are on the crystal's structure and ground state.", "r²SCAN+U can choose the wrong magnetic order, or give one to a crystal that really has none."], "caution": "The crystal's structure or ground state is in some doubt; see the notes after the results.", "structure": {"cell": {"a": 5.354, "b": 9.271, "c": 5.627, "beta": 108.5}, "sites": [["Na", "1a", 0, 0, 0], ["Na", "1a", 0, 0.3206, 0], ["Na", "1a", 0, 0.649, 0], ["Na", "1c", 0.5, 0.1487, 0], ["Na", "1c", 0.5, 0.4955, 0], ["Na", "1c", 0.5, 0.8271, 0], ["Ni", "1b", 0, 0.1576, 0.5], ["Ni", "1b", 0, 0.4888, 0.5], ["Ni", "1d", 0.5, 0.9911, 0.5], ["Mn", "1d", 0.5, 0.6575, 0.5], ["Sb", "1b", 0, 0.8269, 0.5], ["Sb", "1d", 0.5, 0.3208, 0.5], ["O", "2e", 0.2186, 0.6672, 0.709], ["O", "2e", 0.2286, 0.9843, 0.7039], ["O", "2e", 0.2423, 0.8295, 0.2919], ["O", "2e", 0.2514, 0.3231, 0.7035], ["O", "2e", 0.2694, 0.4759, 0.2916], ["O", "2e", 0.2734, 0.1634, 0.296]], "relaxed_in": "r²SCAN+U (U = 2.4 eV on Ni and 1.7 eV on Mn)", "starting_structure": "a calculated one from the Materials Project"}, "values": {"band_gap_eV": 2.83, "gap_type": null, "least_direct_gap_eV": null, "band_gap_with_spin_orbit_eV": 2.83, "sizes_of_the_largest_moments_within_atomic_spheres_μB": {"Mn": 4.25, "Ni": 1.72}}, "ground_state": {"method": "r²SCAN+U", "program": "dft", "energy_above_hull_meV_per_atom": 4, "band_gap_eV": 1.87, "band_gap_with_spin_orbit_eV": 1.87, "magnetic_order": "ferrimagnetic", "kind_of_order_is_decided_in_this_method": false}, "notes_on_the_results": {"notes": ["Spin–orbit coupling doesn't change the gap in r²SCAN+U on this structure, and so is taken not to change HSE06's.", "The remaining notes are on the crystal's structure and ground state.", "The magnetic order is undecided, since the lowest states are too close to rank with confidence."]}, "run_times": {"this_property": ["HSE06 single point with band energies (24 atoms, 32 k-points, bands at 1 k-point, spin-polarised): 71 s on 16 vCPUs (Intel Xeon 6975P-C)."]}}